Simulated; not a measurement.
{"formula": "Ba2BiScTi2O9", "space_group": "Cmmm", "property": "band gap", "method": {"name": "HSE06, without phonons or spin–orbit coupling, but for the values that name the coupling", "program": "dft", "known_error": "In our tests on 25 oxides of early transition metals to which it gave 2 to 4 eV, HSE06 missed the measured gap, mostly an edge of absorption, by 0.4 eV on average, and was usually too wide."}, "notes": ["HSE06's band edges were sought on its k-mesh, at points where the ground state's bands lie at or near their edges, and where its own levels pointed to a narrower gap. So a place that symmetry doesn't fix is usually taken from those bands, and is only rough.", "The change that spin–orbit coupling makes to the gap is from HSE06 made self-consistent with it.", "Coordinates of k are in the reciprocal axes of the conventional cell."], "values": {"band_gap_eV": 3.48, "gap_type": "indirect", "valence_top_at": "zone-boundary point k = (0, 1, 0.5)", "conduction_bottom_at": "near k = (0.5, 0.5, 0.14)", "least_direct_gap_eV": 3.79, "least_direct_gap_at": "near k = (0.06, 0.13, 0.5)", "band_gap_with_spin_orbit_eV": 2.72, "least_direct_gap_with_spin_orbit_eV": 3.16}, "structure": {"cell": {"a": 5.712, "b": 16.889, "c": 4.007}, "sites": [["Ba", "4i", 0, 0.3331, 0], ["Bi", "2a", 0, 0, 0], ["Sc", "2c", 0.5, 0, 0.5], ["Ti", "4j", 0, 0.1659, 0.5], ["O", "2b", 0.5, 0, 0], ["O", "4f", 0.25, 0.25, 0.5], ["O", "4i", 0, 0.1631, 0], ["O", "8q", 0.2294, 0.0831, 0.5]], "relaxed_in": "r²SCAN", "starting_structure": "a calculated one from the Alexandria database"}, "ground_state": {"method": "r²SCAN", "program": "dft", "energy_above_hull_meV_per_atom": 87, "band_gap_eV": 2.62, "band_gap_with_spin_orbit_eV": 1.95, "magnetic_order": "none"}, "run_times": {"this_property": ["HSE06 single point with band energies, 2 runs (15 atoms): 13 s (18 k-points, bands at 3 k-points) and 20 s (48 k-points, bands at 7 k-points) on 16 vCPUs (AMD EPYC).", "HSE06+SOC single point with band energies (15 atoms, 18 k-points, bands at 3 k-points): 63 s on 16 vCPUs (AMD EPYC).", "Together these used 26 vCPU-minutes."]}}